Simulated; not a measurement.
{"formula": "TiMoC2", "space_group": "R3m", "property": "relaxed structure and formation energy", "method": {"name": "r²SCAN", "program": "dft", "known_error": "On alloys and other crystals with few anions or none in our tests, it missed measured formation enthalpies by 0.05 eV per atom and volumes by 1.5% on average. Its competing phases and elements may have used any of our builds. Put on one zero, their energies agreed within 0.13 meV per atom in nine of ten, but about one magnetic run in fifty ended in another state."}, "notes": ["A learned potential took the relaxation's first steps, and DFT finished it. No distortion of lower symmetry was looked for, except any that an order of spins or orbitals brings, so the crystal may be unstable against one.", "The hull is built from a list of measured and predicted phases of these elements, in the same method. Most of those were relaxed by a learned potential and then loosely by DFT, which in a few left the potential's cell as it was.", "In our tests the cohesive energies of 22 transition metals missed by 0.4 eV per atom on average, and a compound carries its elements' errors in proportion.", "The states at the Fermi level are averaged over about 0.1 eV.", "A label such as C1 counts that element's sites, in the structure's order.", "The formation energy is relative to ω-Ti (lower in r²SCAN than its usual form), bcc Mo and graphite."], "structure": {"cell": {"a": 3.005, "c": 15.748}, "sites": [["Ti", "3a", 0, 0, 0], ["Mo", "3a", 0, 0, 0.1758], ["C", "3a", 0, 0, 0.4226], ["C", "3a", 0, 0, 0.5902]], "relaxed_in": "r²SCAN", "before_relaxation": {"source": "a calculated one from the Alexandria database", "space_group": "R3m", "cell": {"a": 3.018, "c": 15.805}, "sites": [["Ti", "3a", 0, 0, 0], ["Mo", "3a", 0, 0, 0.1762], ["C", "3a", 0, 0, 0.4226], ["C", "3a", 0, 0, 0.5902]]}}, "values": {"formation_energy_eV_per_atom": -0.576, "energy_above_hull_meV_per_atom": 53, "cohesive_energy_eV_per_atom": 6.96, "band_gap_eV": 0.0, "states_at_fermi_level_per_eV_per_atom": 0.05, "unenhanced_sommerfeld_coefficient_mJ_per_K2_per_mol_of_atoms": 0.11, "density_g_per_cm3": 6.79, "volume_Å3_per_atom": 10.26, "magnetic_order": "none", "dimensions_of_bonding": 3, "is_polar": true, "nearest_neighbours_Å": {"Ti–C": 2.11, "Mo–C": 2.15}, "neighbours": {"Ti": "6 C (3 at 2.11 and 3 at 2.23 Å), 4 Mo (1 at 2.77 and 3 at 3.03 Å) and 6 Ti at 3.01 Å [TiC₆ octahedron, angles 85 to 92°]", "Mo": "6 C (3 at 2.15 and 3 at 2.21 Å), 4 Ti (1 at 2.77 and 3 at 3.03 Å) and 6 Mo at 3.01 Å [MoC₆ trigonal prism]", "C1": "3 Mo at 2.21 Å and 3 Ti at 2.23 Å", "C2": "3 Ti at 2.11 Å and 3 Mo at 2.15 Å"}, "lowest_mixture_of_other_formulas": [{"formula": "TiMo2C3", "space_group": "P6_3/mmc", "share_of_atoms": 0.5, "formation_energy_eV_per_atom": -0.487, "structure_is_from": "our own calculations"}, {"formula": "Ti2MoC3", "space_group": "P6_3/mmc", "share_of_atoms": 0.5, "formation_energy_eV_per_atom": -0.761, "structure_is_from": "our own calculations"}], "energy_above_that_mixture_meV_per_atom": 48}, "notes_on_the_results": {"notes": ["Through its 6 C, Ti shares a face with 1 Mo, edges with 6 Ti and 3 Mo, and corners with 9 Mo. Through its 6 C, Mo shares a face with 1 Ti, edges with 3 Ti and 6 Mo, and corners with 9 Ti.", "The crystal lies 53 meV per atom above another structure of this formula, one from our own calculations in space group P6_3/mmc. That structure has a formation energy of −0.629 eV per atom and 10.1 Å³ per atom, and is listed with 8 atoms in its primitive cell. On its own mesh of k-points, that structure's gap is zero in r²SCAN.", "The relaxed crystal is itself among the listed phases, one from Alexandria.", "No lower state came from starting with parallel spins.", "Its electrons could fill whole bands, but these overlap the next by at least 0.91 eV."]}, "run_times": {"relaxation_and_ground_state": ["The learned potential PET-MAD, first guess at the structure, which DFT may not use (4 atoms): 12 s on 4 vCPUs (AMD EPYC).", "r²SCAN single point, 4 runs (4 atoms): from 6 s (256 k-points, spin-polarised) to 9 s (864 k-points, spin-polarised, light settings) on 4 vCPUs (AMD EPYC), summing to 30 s.", "r²SCAN relaxation (4 atoms, 864 k-points, 7 steps): 11 s on 4 vCPUs (AMD EPYC).", "r²SCAN relaxation (4 atoms, 5,324 k-points, 4 steps): 10 s on 16 vCPUs (AMD EPYC).", "r²SCAN single point with band energies (4 atoms, 1,323 k-points, bands at 522 k-points): 14 s on 4 vCPUs (AMD EPYC).", "Together these used 7.1 vCPU-minutes."]}}